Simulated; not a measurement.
{"formula": "Y2IrPdIn4", "space_group": "Amm2", "property": "plasma frequency and Fermi velocity", "method": {"name": "r²SCAN", "program": "The DFT code and BoltzTraP2 26.3.1", "known_error": "In our tests on 28 metals, its plasma frequencies missed the measured ones by 13% in the median and were mostly too high, most of all in the magnets Fe and FeSn, at 1.7 and 2.6 times the measured."}, "notes": ["BoltzTraP2 interpolated the bands from 505 irreducible k-points. The sums over the Fermi surface are at 300 K, without spin–orbit coupling. The plasma frequency is Drude's, unscreened. All electrons are taken to have one mean free path λ, which isn't calculated. Correlations that make electrons heavier are left out."], "structure": {"cell": {"a": 7.611, "b": 4.411, "c": 10.437}, "sites": [["Y", "2a", 0, 0, 0], ["Y", "2b", 0.5, 0, 0.1442], ["Ir", "2a", 0, 0, 0.2872], ["Pd", "2b", 0.5, 0, 0.8601], ["In", "4c", 0.1995, 0, 0.7136], ["In", "4c", 0.2997, 0, 0.433]], "relaxed_in": "r²SCAN", "starting_structure": "a calculated one from the Open Quantum Materials Database"}, "values": {"plasma_frequency_eV": 3.87, "rms_fermi_velocity_1e5_m_per_s": 4.92, "resistivity_times_mean_free_path_1e-16_ohm_m2": 17.2, "lowest_plasma_frequency_eV": 3.44, "highest_plasma_frequency_eV": 4.32, "resistivity_times_mean_free_path_along_best_axis_1e-16_ohm_m2": 14.9, "resistivity_times_mean_free_path_along_worst_axis_1e-16_ohm_m2": 19.6}, "ground_state": {"method": "r²SCAN", "program": "dft", "energy_above_hull_meV_per_atom": 7, "magnetic_order": "none"}, "notes_on_the_results": {"notes": ["The plasma frequency is 4.32 eV along b, 3.80 along c and 3.44 along a, with a root mean square of 3.87. On their own k-mesh, these sums have 0.52 states per eV and atom at the Fermi level.", "The resistivity times λ is 14.9 × 10⁻¹⁶ Ω m² along b, 17.7 along c and 19.6 along a, with a harmonic mean of 17.2."]}, "run_times": {"this_property": ["r²SCAN single point with band energies (8 atoms, 300 k-points, bands at 90 k-points): 34 s on 4 vCPUs (AMD EPYC).", "r²SCAN single point with band energies, 4 runs (8 atoms, 300 k-points): from 18 s (bands at 228 k-points) to 31 s (bands at 320 k-points) on 16 vCPUs (AMD EPYC), summing to 98 s.", "BoltzTraP2, band interpolation and Boltzmann transport, 3 runs (8 atoms, 5 bands): from 4 s (90 irreducible k-points) to 6 s (505 irreducible k-points) on 4 vCPUs (Intel Xeon), summing to 15 s.", "Together these used 29 vCPU-minutes."]}}